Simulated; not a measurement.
{"subject": "Si₃Ge with Tl on 1.04% of the Si sites (3.8×10²⁰ cm⁻³)", "series": ["Dopants on 1.04% of the Si sites of Si₃Ge (3.8×10²⁰ cm⁻³)", "Tl on Si in Si₃Ge"], "host": {"name": "Si₃Ge", "space_group": "P-4m2", "conventional_vectors_ang": {"a": [0.0, -3.886, 0.0], "b": [3.886, 0.0, 0.0], "c": [0.0, 0.0, 5.493]}, "about": "Its lattice was relaxed beforehand in our DFT code, with r²SCAN. It's an ordered model of an alloy whose real crystals are usually disordered.", "conduction_edge_at": "M", "valence_edge_at": "Γ"}, "cell": {"about": "One neutral dopant in a periodic cell with the undoped lattice, so the dopants form an ordered array, all of them substitutional, with no pairs, clusters or compensating defects. It doesn't show whether so much can be dissolved, or how much of it would be active in a real sample. In particular, one neutral dopant can't form a negative DX centre by taking another's electron.", "formula": "Ge32Si95Tl", "nearest_dopants_apart_ang": 15.5, "vectors_ang": [[7.771, 7.771, 10.985], [7.771, -7.771, -10.985], [-7.771, 7.771, -10.985]]}, "structure": {"method": "r²SCAN in VASP 6.6.1 (our patched build), on a k-mesh of 3×3×3, through Γ, with our own optimiser. PBEsol first relaxed 12 starts with no symmetry in a cell of 64 atoms: the dopant on each of the 2 distinct sites, and on the best one or two, with its neighbours moved out or in, with a bond broken in either of two ways, and shaken. r²SCAN then relaxed the lowest few there, each with the symmetry that it nearly had, and the best once more with no symmetry and a bond stretched. The lowest, and up to three others that might be lower at this concentration, were then relaxed in this cell. A form with less symmetry is taken only if it's lower by about 0.03 eV. In r²SCAN, a dopant whose valence differs from the replaced atom's began with a moment, and unless one is given lost it, or was lower without it. A hybrid's own relaxation, which wasn't run, might trap a carrier that this leaves free.", "site": "Si 2g, beside 2 Si and 2 Ge", "point_group": "mm2", "keeps_the_site's_symmetry": true, "dopant's_move_ang": 0.05, "bonds_ang": ["Si 2.523", "Si 2.523", "Ge 2.591", "Ge 2.591"], "the_replaced_atom's_bonds_ang": ["Si 2.362", "Si 2.362", "Ge 2.396", "Ge 2.396"], "atoms_near_the_dopant_ang": ["Tl 0.000 0.000 0.000", "Si 2.107 0.000 1.388", "Si -2.107 0.000 1.388", "Ge 0.000 -2.064 -1.567", "Ge 0.000 2.063 -1.567", "Si 1.973 -1.950 2.659", "Si -1.973 1.950 2.659", "Si 1.973 1.950 2.659", "Si -1.973 -1.950 2.659", "Si 0.000 3.901 -0.064", "Si 0.000 -3.901 -0.064", "Si 3.935 0.000 -0.048", "Si -3.935 0.000 -0.048", "Si -1.956 1.961 -2.886", "Si 1.956 -1.961 -2.886", "Si 1.956 1.961 -2.886", "Si -1.956 -1.961 -2.886"], "other_forms": [{"energy_over_it_eV": 0.16, "site": "Si 1c, beside 4 Si", "point_group": "-42m", "keeps_the_site's_symmetry": true, "dopant's_move_ang": 0.0, "bonds_ang": ["Si 2.532", "Si 2.532", "Si 2.532", "Si 2.532"]}], "notes": ["Another site or form lies close, and the other methods might prefer it."]}, "lattice_strain": {"method": "r²SCAN in VASP 6.6.1 (our patched build): the doped cell's stress, less the undoped cell's and corrected for the plane waves' cutoff and the forces left on its atoms, over the host's stiffness. This is the strain that would free the cell, to first order, averaged over the dopant's orientations. It includes the free carriers' own effect. The bands below are at the undoped lattice, and the gap's further change is the undoped host's under this strain, in r²SCAN.", "known_error": "Against measured lattices, for 17 dopants in Si, Ge, diamond, GaAs, GaSb and two oxides, the median error in the strain over the dopants' density was 0.25 Å³, or 9%, with every sign right, which passed our check. In those oxides, Nb's in SrTiO₃ was 1% too large, and Sn's in In₂O₃ 37% too small. It has no layered host.", "mean_linear_strain_percent": 0.165, "by_axis_percent": {"across c": 0.149, "along c": 0.197}, "linear_strain_over_the_dopants'_density_ang3": 4.38, "gap's_further_change_eV": 0.007}, "bands": {"method": "Each method is a self-consistent run in VASP 6.6.1 (our patched build) on the structure above, with a Gaussian smearing of 0.08 eV and no spin–orbit coupling. Our own script unfolds its orbitals by projecting them on the host's Bloch states. A doped cell's band edge is where most of the weight of the host's edge state has gone, so the dopant's own states may lie in the gap beyond it. Where the dopant splits degenerate states, an edge or valley is the mean of those that fold onto one k-point of the cell. Changes are from the same cell with no dopant, and an edge's own shift is against the mean potential at the cores of the host's atoms beyond the dopant's neighbours. A share on an atom is that of the weight within all the atoms' spheres. Carriers count as free where over half of their orbital (or 35%, if that gives a whole number of them) lies on the host's few states nearest the edge, or nearly all on its nearest dozen, and the edge itself holds some. Two filled orbitals that share one such state evenly count as one. The plane waves reach 330 eV, with the PAW files Ge_GW, Si_GW and Tl_d_GW. The undoped host's Fermi surface for that many carriers comes from fine k-meshes of its primitive cell, in the same method, at 0 K, and gives the rigid bands' values. The unfolded band's shift and slope at 4 pairs of k-points then give the values with the dopant, and those with the same carriers in a uniform background in its place. Those points lie away from the array's Bragg planes, on HSE06's surface for the nearest of 0.5, 1, 2 or 3 carriers in the cell. An ordered array also slows an orbital just by mixing in the host's states that it folds nearby, as a random alloy wouldn't. So the slope is divided by that which the same mixture of up to 14 of the nearest would have in the rigid bands. The Fermi level and the edges keep the array's repulsion between those states, except among nearly level ones, whose mean is taken. The optical mass is ne²/ε₀ωp², with ωp unscreened, so a measured plasma edge lies lower by about √ε∞. It has no enhancement by phonons. None of these functionals has the carriers' dynamical screening, which narrows a real doped crystal's gap, and only the hybrid has part of their exchange. Levels are from the doped cell's valence edge, and their ranges are over the k-points that were run. The dopant's own are the states with over a quarter of their weight on it, within the energies that were looked at. For these levels, an edge that isn't well defined is taken as the undoped cell's, aligned by the potential at the cores, or, in a cell with no free carriers or partly filled band, as its lowest empty level, if that is higher.", "known_error": "The masses missed our check against measured plasma energies: for 10 pairs of host and dopant, HSE06's median error was 32%, and the meta-GGAs' 19 to 34%. In HSE06, Mo in In₂O₃ got no mass, and counts as a miss. P in Ge was within 1%, Sn in In₂O₃ about 10% too light, C in GaAs 45% too heavy, and Nb in SrTiO₃ 65% too light. Two labs' masses for Al in ZnO themselves differ by a factor of 1.8. The rise of the absorption edge, or of the Fermi level over the valence edge, missed our check: for 10 donors in oxides and GaN, HSE06's was always above the measured one, by a median of 0.24 eV, or 82%, and the meta-GGAs' by 0.23 to 0.29 eV. It had the right order in 39 of the 41 pairs of one lab's samples that differ by over 0.05 eV. The gap's narrowing by carriers missed our check: for Si in β-Ga₂O₃ and Zn in GaAs, HSE06 gave only about 12% of that inferred from measurements, and the meta-GGAs about 5%. Which of a dopant's carriers are bound, and its own levels, weren't checked against measurements, and one dopant in a cell can't be a mixture of charge states. Mo on 6.25% of In₂O₃'s In sites has no free electrons here in HSE06, though measured Mo-doped films have 2 to 5×10²⁰ cm⁻³. In our tests on F in ZnO and Al in Si, a cutoff of 620 eV with finer grids moved the meta-GGAs' change of gap, Fermi level and mass by at most 1%. For Al in 54 atoms of Si, a finer k-mesh moved HSE06's by 3%, 1% and under 1%. The array's shape matters. For 147 dopants in two shapes of cell, scaled to one concentration, r²SCAN's change of gap differed by a median of 0.012 eV (28% of it), and for one in ten by over 0.04 eV, or more than its own size. Between two shapes of cell, for 120 donors and acceptors in r²SCAN, the dopant's effect on the Fermi level differed by a median of 0.006 eV (2% of its depth), and for one in ten by over 0.04 eV (9%). Its effect on the mass differed by under 4% of the mass for nine in ten.", "r²SCAN, a meta-GGA": {"k_mesh": "3×3×3, through Γ", "spin": "It was started with a moment, and lost it.", "outcome": "Each dopant gives 1 free hole to the host's valence band, or 3.8×10²⁰ cm⁻³.", "undoped_gap_eV": 0.553, "gap_change_eV": -0.137, "conduction_edge": {"shift_eV": 0.022, "weight_kept_percent": 98, "on_the_dopant_percent": 0.4}, "valence_edge": {"shift_eV": 0.16, "weight_kept_percent": 76, "on_the_dopant_percent": 7.2, "split_between": [{"shift_eV": -0.413, "weight_percent": 8}, {"shift_eV": -0.32, "weight_percent": 14}, {"shift_eV": 0.124, "weight_percent": 41}, {"shift_eV": 0.202, "weight_percent": 35}]}, "next_valleys": [{"band": "conduction", "at": "0.33 of the way from Γ to Z", "from_the_edge_when_undoped_eV": 0.189, "change_eV": 0.002}], "free_holes": {"with_the_dopant": {"fermi_level_below_the_valence_edge_eV": 0.159, "fermi_level_below_the_conduction_edge_eV": 0.575, "optical_mass_in_electron_masses": 0.358, "unscreened_plasma_energy_eV": 1.21}, "undoped_in_a_uniform_background": {"gap_change_eV": 0.008, "fermi_level_below_the_valence_edge_eV": 0.187, "optical_mass_in_electron_masses": 0.319, "unscreened_plasma_energy_eV": 1.28}, "undoped_with_rigid_bands": {"fermi_level_below_the_valence_edge_eV": 0.187, "optical_mass_in_electron_masses": 0.318, "optical_mass_by_axis": {"across c": 0.319, "along c": 0.317}, "unscreened_plasma_energy_eV": 1.28, "states_at_the_fermi_level_per_eV_cm3": 3.4e+21}, "rigid_bands'_change_with_spin_orbit_coupling": {"fermi_level's_depth_eV": 0.036, "optical_mass_percent": 9}}, "band_at_the_fermi_surface": {"slope_over_the_undoped_band's": 0.89, "at_each_pair_of_k_points": [0.89, 0.9, 0.89, 0.88], "with_only_the_seven_nearest_put_down_to_the_array": 0.89, "with_the_array's_own_slowing": 0.76, "weight_kept_percent": 65, "on_the_dopant_percent": 8.6, "mostly_in_its_shell": "p", "on_the_replaced_atom_when_undoped_percent": 0.7}, "notes": ["The mass with the dopant is rough, and may change much with the cell, since the band keeps only 65% of its weight at the sampled k-points."]}, "TASK, a meta-GGA made for band gaps": {"k_mesh": "3×3×3, through Γ", "spin": "It was started with a moment, and lost it.", "outcome": "Each dopant gives 1 free hole to the host's valence band, or 3.8×10²⁰ cm⁻³.", "undoped_gap_eV": 0.757, "gap_change_eV": -0.145, "conduction_edge": {"shift_eV": 0.024, "weight_kept_percent": 98, "on_the_dopant_percent": 0.4}, "valence_edge": {"shift_eV": 0.169, "weight_kept_percent": 78, "on_the_dopant_percent": 7.0, "split_between": [{"shift_eV": -0.48, "weight_percent": 7}, {"shift_eV": -0.37, "weight_percent": 13}, {"shift_eV": 0.13, "weight_percent": 42}, {"shift_eV": 0.215, "weight_percent": 36}]}, "next_valleys": [{"band": "conduction", "at": "0.33 of the way from Γ to Z", "from_the_edge_when_undoped_eV": 0.254, "change_eV": 0.0}], "free_holes": {"with_the_dopant": {"fermi_level_below_the_valence_edge_eV": 0.175, "fermi_level_below_the_conduction_edge_eV": 0.787, "optical_mass_in_electron_masses": 0.328, "unscreened_plasma_energy_eV": 1.26}, "undoped_in_a_uniform_background": {"gap_change_eV": 0.008, "fermi_level_below_the_valence_edge_eV": 0.209, "optical_mass_in_electron_masses": 0.29, "unscreened_plasma_energy_eV": 1.34}, "undoped_with_rigid_bands": {"fermi_level_below_the_valence_edge_eV": 0.209, "optical_mass_in_electron_masses": 0.29, "optical_mass_by_axis": {"across c": 0.291, "along c": 0.289}, "unscreened_plasma_energy_eV": 1.34, "states_at_the_fermi_level_per_eV_cm3": 3e+21}}, "band_at_the_fermi_surface": {"slope_over_the_undoped_band's": 0.88, "at_each_pair_of_k_points": [0.88, 0.89, 0.9, 0.87], "with_only_the_seven_nearest_put_down_to_the_array": 0.89, "with_the_array's_own_slowing": 0.76, "weight_kept_percent": 66, "on_the_dopant_percent": 8.7, "mostly_in_its_shell": "p", "on_the_replaced_atom_when_undoped_percent": 0.7}, "notes": ["The mass with the dopant is rough, and may change much with the cell, since the band keeps only 66% of its weight at the sampled k-points."]}, "LAK, a meta-GGA made for gaps and bonding": {"k_mesh": "3×3×3, through Γ", "spin": "It was started with a moment, and lost it.", "outcome": "The dopant mixes so strongly with the host's valence band that its holes are neither clearly free nor clearly bound, so they are given no number, Fermi level or mass.", "undoped_gap_eV": 0.928, "conduction_edge": {"shift_eV": 0.021, "weight_kept_percent": 98, "on_the_dopant_percent": 0.4}, "valence_edge": {"note": "It isn't well defined, since the dopant spreads its weight over levels that lie well apart.", "split_between": [{"shift_eV": -0.378, "weight_percent": 10}, {"shift_eV": -0.277, "weight_percent": 18}, {"shift_eV": 0.146, "weight_percent": 39}, {"shift_eV": 0.25, "weight_percent": 31}]}, "next_valleys": [{"band": "conduction", "at": "0.33 of the way from Γ to Z", "from_the_edge_when_undoped_eV": 0.156, "change_eV": 0.002}], "valence_band_at_the_level_that_one_hole_for_each_dopant_would_reach": {"slope_over_the_undoped_band's": 0.85, "at_each_pair_of_k_points": [0.85, 0.86, 0.84, 0.84], "with_only_the_seven_nearest_put_down_to_the_array": 0.86, "with_the_array's_own_slowing": 0.68, "weight_kept_percent": 56, "on_the_dopant_percent": 11.0, "mostly_in_its_shell": "p", "on_the_replaced_atom_when_undoped_percent": 0.7}, "impurity_bands_in_the_gap": [{"mean_eV": 0.07, "range_eV": [-0.03, 0.25], "filled_percent": 62, "on_the_dopant_percent": 11, "on_its_neighbours_percent": 22, "can_hold_electrons": 2}], "energies_looked_at_eV": [-1.1, 2.9]}, "no_result": {"HSE06": "It wasn't run in this cell."}, "agreement": "The methods that give one agree on the number of free carriers. At the undoped lattice the gap narrows in r²SCAN and TASK. Against the rigid bands', the optical mass rises in r²SCAN and TASK."}, "run_times": ["PBEsol relaxation of a doped cell in VASP, 12 runs (64 atoms): 167 to 514 s each on 8 vCPUs (AMD EPYC, Intel Xeon).", "r²SCAN relaxation of a doped cell in VASP, 5 runs (64 to 128 atoms): 522 to 1,996 s each on 32 vCPUs (AMD EPYC, Intel Xeon).", "r²SCAN relaxation of a doped cell in VASP (64 atoms): 731 s on 16 vCPUs (AMD EPYC).", "r²SCAN bands of the doped cell in VASP, 2 runs (128 atoms): 2,552 to 3,280 s each on 32 vCPUs (AMD EPYC).", "r²SCAN bands of the undoped cell in VASP (128 atoms): 1,091 s on 32 vCPUs (AMD EPYC).", "r²SCAN bands of the undoped cell with carriers in a uniform background in VASP (128 atoms): 984 s on 32 vCPUs (AMD EPYC).", "TASK bands of the doped cell in VASP (128 atoms): 2,787 s on 32 vCPUs (Intel Xeon).", "TASK bands of the undoped cell in VASP (128 atoms): 1,896 s on 32 vCPUs (AMD EPYC).", "TASK bands of the undoped cell with carriers in a uniform background in VASP (128 atoms): 1,117 s on 32 vCPUs (AMD EPYC).", "LAK bands of the doped cell in VASP (128 atoms): 3,202 s on 32 vCPUs (AMD EPYC).", "LAK bands of the undoped cell in VASP (128 atoms): 1,286 s on 32 vCPUs (AMD EPYC).", "LAK bands of the undoped cell with carriers in a uniform background in VASP (128 atoms): 1,548 s on 32 vCPUs (AMD EPYC).", "r²SCAN stress of the doped cell in VASP (128 atoms): 4,473 s on 32 vCPUs (AMD EPYC).", "r²SCAN stress of the undoped cell in VASP (128 atoms): 1,058 s on 32 vCPUs (AMD EPYC)."]}